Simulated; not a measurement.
{"formula": "Ca3SnS4", "space_group": "P4/mmm", "property": "lattice thermal conductivity", "of": {"temperature_K": 300}, "method": {"name": "harmonic phonons by finite displacements in r²SCAN", "program": "Our DFT code for the forces and phonopy 4.13 for the interpolation, with our own scripts for the force constants and sums", "known_error": "In our tests of r²SCAN, 11 of 136 crystals with a measured structure had an imaginary mode, and in 7 crystals whose lowest mode was at 20i to 73i cm⁻¹, VASP's lay within 9 cm⁻¹ of it."}, "notes": ["The values leave out spin–orbit coupling."], "caution": "Some of these results are doubtful; see the notes after them.", "values": {"conductivity_W_per_m_K": null}, "structure": {"cell": {"a": 4.05, "c": 11.494}, "sites": [["Ca", "1a", 0, 0, 0], ["Ca", "2h", 0.5, 0.5, 0.2491], ["Sn", "1b", 0, 0, 0.5], ["S", "1c", 0.5, 0.5, 0], ["S", "1d", 0.5, 0.5, 0.5], ["S", "2g", 0, 0, 0.2468]], "relaxed_in": "r²SCAN", "starting_structure": "a calculated one from the Alexandria database"}, "ground_state": {"method": "r²SCAN", "program": "our DFT code", "energy_above_hull_meV_per_atom": 34, "magnetic_order": "none"}, "notes_on_the_results": {"notes": ["No conductivity was calculated, since the Boltzmann equation needs every phonon to be real.", "There are imaginary modes at 4 of the 12 wavevectors that were calculated. The lowest calculated mode is 112i cm⁻¹ at A. It has 86% of its kinetic energy on S and 14% on Sn, and moves the atoms mostly perpendicular to c. S moves furthest. So the crystal would distort at 0 K, unless zero-point motion prevents it. Heat can make such a structure stable, which harmonic phonons can't show.", "The remaining notes are on the crystal's structure and ground state.", "At its size, the gap in r²SCAN is typically 20 to 40% too narrow, by our tests, and can be under half the real one."]}, "run_times": {"this_property": ["Our DFT code, r²SCAN single point, 15 runs (8 atoms, 128 k-points): 9 to 20 s each on 4 vCPUs, summing to 4.4 min.", "Our DFT code, r²SCAN single point, 41 runs: from 8 s (16 atoms, 64 k-points) to 28 s (32 atoms, 32 k-points) on 16 vCPUs (AMD EPYC), summing to 12 min.", "Our DFT code, r²SCAN DFPT permittivity and Born charges with their ground state (8 atoms, 196 k-points, 507-point k-mesh for the density and further k-points of its own for the field's response): 46 s on 16 vCPUs (AMD EPYC).", "phonopy, phonon spectrum and thermal properties from given force constants (8 atoms): 2 s on 4 vCPUs (Intel Xeon).", "phonopy, phonon density of states from given force constants (8 atoms): 2 s on 4 vCPUs (AMD EPYC).", "Together these used 3.6 vCPU-hours."]}}